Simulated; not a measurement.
{"formula": "Cs2RbCu2F7", "space_group": "I4/mmm", "property": "electric field gradients and quadrupole couplings", "method": {"name": "r²SCAN+U (U = 3 eV on Cu)", "program": "dft", "known_error": "In our tests on 74 crystals, none a known magnet or with a U, 83 quadrupole couplings lay typically 10% from the measured ones, but small ones can be far off, and in four salts with nearly degenerate d orbitals Fe's Mössbauer splittings were mostly 1.6 to 3 times too large."}, "notes": ["The gradients are for atoms at rest. Vzz is the tensor's principal value of largest size. A coupling is the size of eQVzz/h, for the isotope's tabulated quadrupole moment Q (Stone, IAEA, INDC(NDS)-0833, 2021). A site's number counts its element's sites in the structure's order.", "The gradients are those of the magnetic state, whose order, uneven filling of the orbitals or slight distortion can give a site a gradient or an asymmetry that the structure's symmetry forbids. Where it makes a site's atoms differ, the largest is given. An NQR line leaves out the hyperfine field of that order, which would split it.", "The remaining notes are on the crystal's structure and ground state.", "In our tests on five chlorides and bromides, the gap in r²SCAN with a U was up to 1.5 eV too narrow. We have tested no fluoride, whose gap may be several eV too narrow.", "r²SCAN+U can choose the wrong magnetic order, or give one to a crystal that really has none."], "caution": "The crystal's structure or ground state is in some doubt; see the notes after the results.", "values": {"sites": {"Cs": {"Vzz_1e21_V_per_m2": 1.84, "asymmetry": 0.0, "isotope": "133Cs", "quadrupole_coupling_size_MHz": 0.152, "highest_NQR_line_MHz": 0.033}, "Rb": {"Vzz_1e21_V_per_m2": -0.33, "asymmetry": 0.0, "isotope": "87Rb", "quadrupole_coupling_size_MHz": 1.05, "highest_NQR_line_MHz": 0.527}, "Cu": {"Vzz_1e21_V_per_m2": 28.6, "asymmetry": 0.0, "Vzz_axis": "along c (towards a neighbouring F)", "isotope": "63Cu", "quadrupole_coupling_size_MHz": 152, "highest_NQR_line_MHz": 76.0}, "F1": {"Vzz_1e21_V_per_m2": 15.1, "asymmetry": 0.0}, "F2": {"Vzz_1e21_V_per_m2": 9.65, "asymmetry": 0.0}, "F3": {"Vzz_1e21_V_per_m2": 9.18, "asymmetry": 0.05}}}, "structure": {"cell": {"a": 4.27, "c": 21.997}, "sites": [["Cs", "4e", 0, 0, 0.182], ["Rb", "2a", 0, 0, 0], ["Cu", "4e", 0, 0, 0.412], ["F", "2b", 0, 0, 0.5], ["F", "4e", 0, 0, 0.3262], ["F", "8g", 0, 0.5, 0.088]], "relaxed_in": "r²SCAN+U (U = 3 eV on Cu)", "starting_structure": "a calculated one from the Alexandria database"}, "ground_state": {"method": "r²SCAN+U", "program": "dft", "energy_above_hull_meV_per_atom": 31, "magnetic_order": "antiferromagnetic"}, "notes_on_the_results": {"notes": ["By Löwdin's projections, Cu's d orbitals hold 9.15 electrons, and dxy + dx²−y² − (dxz + dyz)/2 − dz² is +0.81, with z along the axis of Vzz. These counts move charge from anions to cations, so they compare only between sites with like neighbours, and to about 0.03 electron. A positive imbalance makes Vzz more positive, but uneven p orbitals, which aren't counted, often outweigh it.", "The remaining notes are on the crystal's structure and ground state.", "In rougher runs, whose k-points may differ, another magnetic order lies only 2.9 meV per Cu above the one that is given, and has a gap in r²SCAN+U that is about 0.5 eV narrower.", "The electrons with a U may settle in several states, and this is the lowest that a search found in this cell."]}, "run_times": {"this_property": ["r²SCAN+U single point with electric field gradients (24 atoms, 100 k-points, spin-polarised): 18 s on 16 vCPUs (AMD EPYC).", "r²SCAN+U single point (24 atoms, 100 k-points, spin-polarised): 60 s on 16 vCPUs (Intel Xeon).", "Together these used 21 vCPU-minutes."]}}